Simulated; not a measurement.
{"formula": "Ba2YbTaO6", "space_group": "Fm-3m", "property": "effective masses", "method": {"name": "r²SCAN without spin–orbit coupling or phonons, as the bare bands' conductivity masses, averaged over each edge's carriers at 300 K", "program": "The DFT code and BoltzTraP2 26.3.1"}, "notes": ["The distance to the next band is the least at one k-point, among the states within 0.1 eV of the edge.", "The masses are averaged over magnetic domains.", "A density-of-states mass is that of one band with both spins which would hold as many carriers.", "Spin–orbit coupling on its heavy atoms can change the masses markedly.", "The moments are held in their order, which a real crystal may have lost at 300 K. Another order, even of nearly the same energy, can halve or double a heavy mass.", "The remaining notes are on the crystal's structure and ground state.", "r²SCAN binds trivalent Yb too weakly, by about 0.6 eV for each Yb atom beyond its usual error, and divalent YbCl₂ by 0.4, in our tests against measurement. It also puts Yb's filled 4f levels too high, which narrows the gap of a compound of divalent Yb or closes it.", "Beside the open 4f shell of trivalent Ce, Eu or Yb, the gap in r²SCAN usually opens at the 4f levels, and was 4 to 8 times too narrow in our tests on five oxides.", "With spin–orbit coupling a gap in r²SCAN is usually too narrow, so it needn't be nearer the real one than the gap without.", "r²SCAN can choose the wrong magnetic order, or give one to a crystal that really has none."], "caution": "Some of these results are doubtful; see the notes after them.", "structure": {"cell": {"a": 8.399}, "sites": [["Ba", "8c", 0.25, 0.25, 0.25], ["Yb", "4a", 0, 0, 0], ["Ta", "4b", 0.5, 0.5, 0.5], ["O", "24e", 0.2626, 0, 0]], "relaxed_in": "r²SCAN", "starting_structure": "a measured one from the Crystallography Open Database"}, "values": {"electron_mass_mₑ": 13, "electron_density_of_states_mass_mₑ": 6.6, "effective_density_of_conduction_states_at_300_K_per_cm3": 4.3e+20, "conduction_bottom_at": "L", "distance_to_the_next_conduction_band_of_its_spin_eV": 2.71, "distance_to_the_conduction_bottom_of_the_other_spin_eV": 2.57, "hole_mass_mₑ": 3.7, "hole_density_of_states_mass_mₑ": 3.7, "effective_density_of_valence_states_at_300_K_per_cm3": 1.8e+20, "valence_top_at": "Γ", "distance_to_the_next_valence_band_of_its_spin_eV": 0.0, "distance_to_the_valence_top_of_the_other_spin_eV": 0.44}, "ground_state": {"method": "r²SCAN", "program": "dft", "energy_above_hull_meV_per_atom": 0, "magnetic_order": "ferromagnetic", "kind_of_order_is_decided_in_this_method": false}, "notes_on_the_results": {"notes": ["Two bands of one spin meet at the valence top.", "The gap of these bands, 0.88 eV, is well under HSE06's, 4.91, so their edges may be other states than the real ones, or have other shapes.", "The remaining notes are on the crystal's structure and ground state.", "A distortion to a lower symmetry strains the crystal by up to 0.2%, which is averaged out in the structure that is given."], "on_the_method": {"known_error": "We have no test on magnets or on bands as narrow as its electrons' and holes', whose masses depend strongly on the functional, and whose real carriers often hop as small polarons."}}, "run_times": {"this_property": ["r²SCAN single point with band energies, 5 runs (10 atoms, 7×7×7 k-mesh, spin-polarised): from 19 s (bands at 68 k-points) to 27 s (bands at 320 k-points) on 16 vCPUs (AMD EPYC), summing to 1.9 min.", "BoltzTraP2, band interpolation and Boltzmann transport (10 atoms, 6 bands, 225 irreducible k-points): 8 s on 4 vCPUs (Intel Xeon).", "Together these used 31 vCPU-minutes."]}}